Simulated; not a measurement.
{"formula": "KLiCeBr5", "space_group": "C2/c", "property": "Bader charges", "method": {"name": "r²SCAN+U (U = 1 eV on Ce), with Bader's analysis of the density", "program": "our DFT code", "known_error": "In our tests on over 100 crystals, our DFT code's and VASP's mean charges of an element differed by 0.01 e in the median, and by about 0.3 e at most, in perchlorates, where our DFT code's match a calculation with all the electrons."}, "notes": ["Sites are numbered by element in the order of the structure's list, and are given only where an element's atoms differ by 0.05 e or more.", "A Bader charge is not an oxidation state: in a salt it's usually smaller, and in an alloy it also counts how the atoms share the space.", "Our own script averages the atoms' charges, and gives any maximum of the density on a bond between two like atoms of a non-metal or metalloid to those atoms.", "The remaining notes are on the crystal's structure and ground state.", "In our tests on UO₂, CeO₂ and CeF₃, the gap in r²SCAN+U was about 1 to 3 eV too narrow (against the measured gaps in Chen and Kaltsoyannis, J. Phys. Chem. C 126, 11426, 2022; Lukens et al., Chemical Science, 2023; and Itoh et al., Journal of Luminescence, 2009).", "r²SCAN+U can choose the wrong magnetic order, or give one to a crystal that really has none."], "caution": "The crystal's structure or ground state is in some doubt; see the notes after the results.", "structure": {"cell": {"a": 9.283, "b": 12.752, "c": 10.605, "beta": 112.54}, "sites": [["K", "4e", 0, 0.3622, 0.25], ["Li", "4e", 0, 0.6893, 0.25], ["Ce", "4a", 0, 0, 0], ["Br", "4e", 0, 0.0995, 0.25], ["Br", "8f", 0.1287, 0.199, 0.6278], ["Br", "8f", 0.1806, 0.4309, 0.9381]], "relaxed_in": "r²SCAN+U (U = 1 eV on Ce)", "starting_structure": "a calculated one from the Alexandria database"}, "values": {"mean_charges_e": {"K": 0.88, "Li": 0.9, "Ce": 2.01, "Br": -0.76}, "charges_of_unlike_sites_e": {"Br1": -0.71, "Br2": -0.77, "Br3": -0.77}, "mean_basin_volumes_Å3": {"K": 23.9, "Li": 4.0, "Ce": 21.1, "Br": 45.6}}, "ground_state": {"method": "r²SCAN+U", "program": "our DFT code", "energy_above_hull_meV_per_atom": 43, "magnetic_order": "antiferromagnetic", "kind_of_order_is_decided_in_this_method": false}, "notes_on_the_results": {"notes": ["The basins leave out 4% of the cell, where the density is under 0.001 electrons per bohr³.", "The remaining notes are on the crystal's structure and ground state.", "The magnetic order is undecided, since the lowest states are too close to rank with confidence."]}, "run_times": {"this_property": ["Our DFT code, r²SCAN+U single point with Bader charges (16 atoms, 84 k-points, spin-polarised): 1.8 min on 16 vCPUs (Intel Xeon)."]}}